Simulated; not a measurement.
{"formula": "HfTiAg2Ge4", "space_group": "P4mm", "property": "electric field gradients and quadrupole couplings", "method": {"name": "r²SCAN", "program": "dft", "known_error": "In our tests on 74 crystals, 83 quadrupole couplings of various elements lay typically 10% from the measured ones, and within 25% four times in five, though small ones can be far off."}, "notes": ["The gradients are for atoms at rest. Vzz is the tensor's principal value of largest size. A coupling is the size of eQVzz/h, for the isotope's tabulated quadrupole moment Q (Stone, IAEA, INDC(NDS)-0833, 2021). A site's number counts its element's sites in the structure's order.", "Spin–orbit coupling is left out, which can move the gradients at and beside Hf. In our tests it moved some heavy elements' by next to nothing, and Bi's in Bi₂Se₃ by over half."], "caution": "Some of these results are doubtful; see the notes after them.", "structure": {"cell": {"a": 3.809, "c": 9.454}, "sites": [["Hf", "1a", 0, 0, 0], ["Ti", "1b", 0.5, 0.5, 0.4421], ["Ag", "2c", 0.5, 0, 0.7153], ["Ge", "1a", 0, 0, 0.5067], ["Ge", "1b", 0.5, 0.5, 0.927], ["Ge", "2c", 0.5, 0, 0.2293]], "relaxed_in": "r²SCAN", "starting_structure": "a calculated one from the Open Quantum Materials Database"}, "values": {"sites": {"Hf": {"Vzz_1e21_V_per_m2": 6.25, "asymmetry": 0.0, "isotope": "177Hf", "quadrupole_coupling_size_MHz": 509, "highest_NQR_line_MHz": 109}, "Ti": {"Vzz_1e21_V_per_m2": -0.52, "asymmetry": 0.0, "Vzz_axis": "along c", "isotope": "49Ti", "quadrupole_coupling_size_MHz": 3.11, "highest_NQR_line_MHz": 0.666}, "Ag": {"Vzz_1e21_V_per_m2": 1.52, "asymmetry": 0.76}, "Ge1": {"Vzz_1e21_V_per_m2": 13.8, "asymmetry": 0.0, "isotope": "73Ge", "quadrupole_coupling_size_MHz": 65.6, "highest_NQR_line_MHz": 10.9}, "Ge2": {"Vzz_1e21_V_per_m2": 17.2, "asymmetry": 0.0, "isotope": "73Ge", "quadrupole_coupling_size_MHz": 81.5, "highest_NQR_line_MHz": 13.6}, "Ge3": {"Vzz_1e21_V_per_m2": -9.89, "asymmetry": 0.18, "isotope": "73Ge", "quadrupole_coupling_size_MHz": 46.9, "highest_NQR_line_MHz": 7.79}}}, "ground_state": {"method": "r²SCAN", "program": "dft", "energy_above_hull_meV_per_atom": 130, "magnetic_order": "none"}, "notes_on_the_results": {"notes": ["At Hf, Ag, Ge1, Ge2 and Ge3, a coarser mesh of k-points may change the gradient by up to a quarter, or by 0.04 × 10²¹ V/m² where it is small."]}, "run_times": {"this_property": ["r²SCAN single point with electric field gradients (8 atoms, 2,700 k-points): 14 s on 16 vCPUs (AMD EPYC).", "r²SCAN single point with electric field gradients (8 atoms, 1,352 k-points): 80 s on 4 vCPUs (Intel Xeon).", "Together these used 9.1 vCPU-minutes."]}}